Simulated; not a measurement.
{"formula": "CsInTe2", "space_group": "C2/c", "property": "the gap in a hybrid that is tuned to an exact condition in this crystal", "method": {"name": "an optimally tuned hybrid, starting from the crystal as relaxed in r²SCAN+rVV10", "program": "Our DFT code; Quantum ESPRESSO 7.5 and the patched development version 8.0dev_s227 for the tuning; Wannier90 4.0.3", "run_in": "an optimally tuned hybrid with spin–orbit coupling", "in_general": "It is a PBE-based variant of Wing et al.'s hybrid (arXiv:2012.03278). Exact exchange has a share 1/ε∞ at long range. At short range it is tuned until removing an electron from a valence Wannier function costs its level's depth. Elements beyond Ni bring spin–orbit coupling. On 16 simple solids' measured cells, ours missed measured gaps by 0.13 eV on average, 0.4 at worst, allowing for omitted zero-point motion. Quantum ESPRESSO gives the energies, Wannier90 the function, pydefect the images' term and our DFT code the bands. Our own scripts find the share and the function's level and spread, and take spin–orbit coupling and off-mesh edges from a simpler hybrid.", "caveats": ["With r²SCAN's permittivity in place of a hybrid's, this version's gaps lay 0.1 eV under the published method's on average in 16 solids, and 0.3 eV under at most."]}, "notes": ["The crystal as relaxed in r²SCAN+rVV10 was calculated, with no atom moved, in a hybrid based on PBE whose share of exact exchange changes smoothly with the distance between electrons, from one value to another, and is half-way at 1.3 Å. That distance, set by a range parameter of 0.2 per bohr, is held fixed. Quantum ESPRESSO and Wannier90 tuned the share, and our DFT code gave the bands."], "structure": {"cell": {"a": 12.387, "b": 12.387, "c": 18.161, "beta": 99.83}, "sites": [["Cs", "8f", 0.0354, 0.1874, 0.3966], ["Cs", "8f", 0.2158, 0.4368, 0.1125], ["In", "8f", 0.1028, 0.1871, 0.6647], ["In", "8f", 0.1463, 0.4368, 0.8334], ["Te", "4e", 0, 0.4209, 0.25], ["Te", "4e", 0, 0.9542, 0.25], ["Te", "8f", 0.0471, 0.3127, 0.9314], ["Te", "8f", 0.2042, 0.0606, 0.5679], ["Te", "8f", 0.2337, 0.188, 0.2513]], "relaxed_in": "r²SCAN+rVV10", "starting_structure": "a measured one from the Crystallography Open Database"}, "values": {"band_gap_by_the_optimally_tuned_hybrid_in_eV": 2.69, "excess_of_the_least_direct_gap_over_the_band_gap_by_the_optimally_tuned_hybrid_in_eV": 0, "tuned_share_of_exact_exchange_at_short_range_in_%": 37.1, "spread_of_the_Wannier_function_that_it's_tuned_on_in_Å²": 2.98}, "notes_on_the_results": {"notes": ["At long range the share is 18.6%, the inverse of the electronic permittivity, which by perturbation theory in r²SCAN is 5.36, the mean of the principal values 4.82, 5.63 and 5.64.", "The share at short range was tuned on a Wannier function of the topmost isolated valence bands (5 per formula unit). Of the functions nearest to Te, which make up 83% of the levels near the valence top, it had the highest mean level in a first trial. Its centre is at Te, and its spread is 2.98 Å².", "In exact theory, taking an electron out of the highest filled level costs just that level's depth. A solid's bands are too spread out to show whether a hybrid obeys this, so it is asked of the function. In a cell of 64 atoms, with 0.25 eV added for the hole's periodic images, taking the electron out cost 0.14 eV more than the depth at a share of 27%, and 0.03 eV more than the depth at a share of 35%. A straight line through those gives the tuned share, 37.1%. An error of a tenth in the images' term would move that by 1.8 points.", "Band gap in the tuned hybrid, with spin–orbit coupling: 2.69 eV, direct, at Γ. Without the coupling the band gap is 2.98 eV, and indirect."]}, "run_times": {"this_calculation": ["Our DFT code, r²SCAN DFPT permittivity and Born charges with their ground state (32 atoms, 16 k-points, further k-points of its own for the field's response): 5.9 min on 16 vCPUs (Intel Xeon).", "pydefect, image-charge correction: 1 s on 4 vCPUs (Intel Xeon).", "Our DFT code, PBE-based global hybrid single point with band energies (32 atoms, 4 k-points, bands at 3 k-points): 3.9 min on 32 vCPUs (AMD EPYC).", "Our DFT code, range-separated hybrid single point (32 atoms, 4 k-points): 4.2 min on 32 vCPUs (Intel Xeon).", "Our DFT code, r²SCAN+SOC single point with band energies (32 atoms, 9 k-points, with a search for the band edges over many further k-points): 66 s on 16 vCPUs (Intel Xeon).", "Our DFT code, PBE-based global hybrid+SOC single point (32 atoms, 4 k-points): 31 min on 32 vCPUs (AMD EPYC)."]}}